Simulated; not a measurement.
{"formula": "SrBi2Ta2O9", "space_group": "I4/mmm", "property": "pair of antisites", "of": {"defect": "Bi and Sr on each other's sites", "charge": 0}, "method": {"name": "r²SCAN supercell, relaxed in a fixed cell", "program": "dft", "known_error": "It wasn't checked against measurement; in seven tests a larger cell changed it by up to 0.34 eV, and may change it by more where the two atoms aren't neighbours or leave their sites."}, "notes": ["Two nearby atoms of unlike elements, from among Bi, Sr and Ta, were exchanged in a supercell of 126 atoms that repeats every 11.7 Å, and all atoms were relaxed in the fixed cell.", "Only the neutral defect was calculated, though in a crystal with a gap a charged one may cost less.", "The values leave out spin–orbit coupling.", "The remaining notes are on the crystal's structure and ground state.", "A real form can lie above another if it is made at high pressure or temperature. DFT can also misrank two forms, as r²SCAN puts rutile above anatase, and hcp Co above bcc.", "With spin–orbit coupling a gap in r²SCAN is usually too narrow, so it needn't be nearer the real one than the gap without."], "values": {"energy_to_exchange_two_nearby_atoms_eV": 0.28}, "structure": {"cell": {"a": 3.905, "c": 24.673}, "sites": [["Sr", "2a", 0, 0, 0], ["Bi", "4e", 0, 0, 0.2005], ["Ta", "4e", 0, 0, 0.4138], ["O", "2b", 0, 0, 0.5], ["O", "4d", 0, 0.5, 0.25], ["O", "4e", 0, 0, 0.3377], ["O", "8g", 0, 0.5, 0.0774]], "relaxed_in": "r²SCAN", "starting_structure": "a calculated one from the Materials Project"}, "ground_state": {"method": "r²SCAN", "program": "dft", "energy_above_hull_meV_per_atom": 21, "magnetic_order": "none"}, "notes_on_the_results": {"notes": ["The cheapest pair is Bi–Sr (4.95 Å), whose exchange takes 0.28 eV.", "The mean distance to the atoms that were nearest to each site goes from 2.30 to 2.61 Å with Sr on Bi's site (4 O) and from 2.74 to 2.74 Å with Bi on Sr's site (12 O, which end at 2.47 to 3.17 Å). The distances that shorten by 0.4 Å or more, to under 3.6 Å, are 4 O–Sr from 3.61 to 2.94 Å, 4 O–O from 3.86 to 3.33 Å and 4 O–O from 3.90 to 3.47 Å.", "The crystal's gap in r²SCAN is 2.70 eV, and the swap leaves no level deep in it, and no free electrons or holes.", "The swap is set against the supercell relaxed without it, which lies 0.15 eV under the undistorted crystal. A learned potential (PET-OMat) finds the crystal itself ready to distort, as DFT does, so DFT started from the undistorted crystal. Other minima weren't looked for, and one may be lower. Also relaxed: Bi–Ta (3.95 Å), 1.04 eV higher; Sr–Ta (3.49 Å), 4.25 eV higher.", "The remaining notes are on the crystal's structure and ground state.", "The crystal lies 21 meV per atom above another structure of this formula, a measured one (COD 1525918) in space group Cmc2_1.", "Without spin–orbit coupling, a wide gap in r²SCAN of an oxide of Bi is typically within about 10% of the measured edge of absorption."]}, "run_times": {"this_property": ["The learned potential PET-OMat, relaxations of a supercell with an antisite pair (126 atoms, 3 defect positions): 74 s on 16 vCPUs (Intel Xeon).", "r²SCAN relaxation in a fixed cell, 4 runs (126 atoms, 9 k-points): from 2.1 min (11 steps) to 6.2 min (16 steps) on 16 vCPUs (AMD EPYC), summing to 17 min.", "r²SCAN single point, 8 runs (126 atoms): from 60 s (16 k-points) to 3.2 min (9 k-points, spin-polarised) on 16 vCPUs (AMD EPYC), summing to 14 min.", "r²SCAN single point, 2 runs (14 atoms): 8 s (144 k-points) and 8 s (81 k-points) on 4 vCPUs.", "Together these used 8.7 vCPU-hours.", "Its runs, timed or not, include those on the perfect crystal."]}}